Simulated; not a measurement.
{"material": "P4₂/mnm TaO₂(100) on Fm-3m VH₂(111)", "family": "joints between two conductors", "design": {"substrate": "VH2", "film": "TaO2", "fit": 1}, "method": "One abrupt interface between two stoichiometric slabs in vacuum, at 0 K, with the film strained to the substrate. Indices are on the axes of each space group's standard setting. Each crystal was relaxed beforehand in r²SCAN+rVV10 in VASP. The learned potential PET-MAD ranked its faces and endings, and with D3 chose the arrangement, and but for magnetic metals and some other magnets set the film's thinning and inner displacements and each slab's far face, which DFT holds as they are. r²SCAN+rVV10 in our DFT code (PAW, 480 eV, dipole correction) relaxed up to 6 Å on each side of the interface, and the same atoms of each slab alone, for up to three pairs of endings. The values are those of the pair with the highest work of separation less the cost of its two cuts, which is the potential's less what the bare slabs gain in DFT.", "check_against_measurements": {"summary": "The works were compared with published values for 30 pairs. The 6 pairs of solid elements, whose values rest on estimated surface energies, were 0.27 J/m² off (root mean square), but the 24 of a metal on a carbide, nitride or boride, mostly measured as liquid drops and then raised by 28% (the median by which the solid metals' calculated surface energies exceed their liquids' measured surface tensions), were 1.3 J/m² too high on average, and their differences hardly beat predicting none (1.15 against 1.26 J/m²). The work functions of 41 faces, nearly all of elements, were 0.31 eV off, and 0.11 eV too low on average. Works between other compounds, and the distance, are unchecked. About a fifth of the library was added after this comparison: most of its magnets, ordered alloys and semimetals, every crystal of over 24 atoms, and those with Pr, Nd or a noble gas.", "properties": {"work of separation": {"bar": "missed, with an error in a change of 1.18 J/m², against a bar of 0.45 and 1.44 for predicting no change", "least_change_taken_as_resolved": "1.45 J/m²"}, "contact potential": {"bar": "missed, with an error in a change of 0.41 eV, against a bar of 0.30 and 0.82 for predicting no change", "least_change_taken_as_resolved": "0.45 eV"}}}, "warnings": ["VH₂ is taken to have no magnetic order, and so has no spin here, whether or not r²SCAN would give it a moment.", "Nothing tests how far the two crystals would react in time, or whether this interface could be grown. Other faces, endings or oxygen contents can give very different values."], "caution": "Some of these results are doubtful; see the notes after them.", "substrate": {"formula": "VH2", "space_group": "Fm-3m", "lattice_lengths_A": [4.182, 4.182, 4.182], "face": "(111)", "cells_in_the_ending": 1, "outer_planes_before_relaxing": "H, V at 0.6 Å, H at 1.2 Å, H at 2.4 Å", "on_the_relaxed_bare_face": "each element's outermost atom lies at a depth of 0.0 Å for H and 0.8 Å for V", "bare_work_function_eV": 4.54}, "film": {"formula": "TaO2", "space_group": "P4_2/mnm", "lattice_lengths_A": [4.948, 4.948, 2.853], "face": "(100)", "cells_in_the_ending": 1, "outer_planes_before_relaxing": "O, Ta at 1.1 Å, O at 2.1 Å, O at 2.5 Å", "on_the_relaxed_bare_face": "each element's outermost atom lies at a depth of 0.0 Å for O and 1.0 Å for Ta", "note": "The lattice lengths are the unstrained crystal's, and the bare levels the strained film's.", "bare_work_function_eV": 4.19}, "fit": "2 cells of TaO₂(100) on 4 of VH₂(111), with [001] along [10-1], in 30.3 Å² and 78 atoms; the film is strained by +3.6% and +3.5% in the plane and −5.5% along its normal", "values": {"work_of_separation_J_per_m2": 1.78, "shortest_distance_across_A": 1.83, "contact_potential_eV": -0.35}, "standard_errors": {}, "definitions": {"work_of_separation_J_per_m2": "The energy to part the interface into two relaxed slabs, with the film still strained.", "shortest_distance_across_A": "The shortest distance between an atom of the substrate and one of the film.", "contact_potential_eV": "The film's work function less the substrate's, on the bare faces that join."}, "search": ["the learned potential PET-MAD, with D3's dispersion, relaxed 32 placings, and has a work of separation of 1.61 J/m² for this one", "VH₂ ends, before relaxing and in one cell of its face, in H, V at 0.6 Å, H at 1.2 Å, H at 2.4 Å", "TaO₂ ends, before relaxing and in one cell of its face, in O, Ta at 1.1 Å, O at 2.1 Å, O at 2.5 Å"], "other_endings": [], "bonding": "shortest distance across 1.83 Å (Ta–H, the film's atom first); contacts within 1.17 times their covalent radii and 0.7 Å of both atoms' shortest: Ta–H 6.6 per nm² at 1.83 Å, O–V 6.6 per nm² at 1.96 Å", "structure": {"cell_A": [[5.914, 0.0, 0.0], [-2.957, 5.122, 0.0], [0.0, 0.0, 34.56]], "symbols": "H V H H V H H V H H V H H V H H V H H V H H V H H V H H V H H V H H V H H V H H V H H V H H V H O Ta O O Ta O O Ta O O Ta O O Ta O O Ta O O Ta O O Ta O O Ta O O Ta O", "substrate_atoms": 48, "positions_from_the_learned_potential_A": [[0.0, 1.7, 6.76], [2.96, 5.11, 7.53], [1.48, 0.84, 8.06], [2.96, 5.12, 9.27], [1.48, 0.85, 9.88], [-0.0, 1.7, 10.47], [1.47, 0.85, 11.68], [-0.01, 1.7, 12.26], [-0.0, 0.01, 12.85], [-0.01, 1.71, 14.05], [-2.95, 5.11, 14.69], [1.48, 0.89, 15.2], [-1.48, 4.26, 6.76], [4.44, 2.55, 7.53], [-0.0, 3.41, 8.06], [4.43, 2.56, 9.27], [-0.0, 3.41, 9.88], [-1.48, 4.27, 10.47], [-0.0, 3.41, 11.69], [-1.48, 4.27, 12.3], [4.43, 2.55, 12.83], [-1.47, 4.26, 14.07], [4.43, 2.57, 14.7], [-0.07, 2.66, 15.86], [2.96, 1.7, 6.76], [0.0, 5.11, 7.53], [4.43, 0.84, 8.06], [-0.0, 5.12, 9.27], [4.43, 0.85, 9.88], [2.95, 1.7, 10.47], [4.43, 0.85, 11.68], [2.95, 1.7, 12.26], [2.95, 0.01, 12.85], [2.95, 1.7, 14.05], [0.01, 5.11, 14.69], [4.44, 0.89, 15.2], [1.48, 4.26, 6.76], [1.48, 2.55, 7.53], [2.96, 3.41, 8.06], [1.48, 2.56, 9.27], [2.95, 3.41, 9.88], [1.48, 4.27, 10.47], [2.95, 3.41, 11.69], [1.48, 4.27, 12.3], [1.47, 2.55, 12.82], [1.48, 4.26, 14.07], [1.47, 2.57, 14.7], [2.92, 2.67, 15.85], [2.98, 3.72, 27.8], [-1.46, 4.04, 26.58], [2.99, 0.1, 25.77], [-1.45, 2.54, 25.41], [2.98, 1.52, 24.29], [4.46, 0.43, 23.29], [2.99, 3.05, 23.04], [-1.45, 4.05, 21.96], [0.03, 5.1, 20.97], [4.46, 2.49, 20.61], [2.98, 1.49, 19.59], [4.46, 0.56, 18.79], [2.99, 2.9, 18.18], [-1.45, 3.74, 16.95], [0.03, 5.03, 16.66], [0.02, 3.72, 27.8], [1.5, 4.04, 26.58], [0.03, 0.1, 25.77], [1.5, 2.54, 25.41], [0.03, 1.52, 24.29], [1.51, 0.43, 23.29], [0.03, 3.05, 23.04], [1.51, 4.05, 21.96], [-2.93, 5.1, 20.97], [1.51, 2.49, 20.62], [0.03, 1.49, 19.59], [1.51, 0.56, 18.79], [0.03, 2.9, 18.18], [1.51, 3.74, 16.94], [2.98, 5.03, 16.66]], "relaxed_positions_A": [[0.0, 1.7, 6.76], [2.96, 5.11, 7.53], [1.48, 0.84, 8.06], [2.96, 5.12, 9.27], [1.48, 0.85, 9.88], [-0.0, 1.7, 10.47], [1.47, 0.86, 11.69], [-0.01, 1.72, 12.28], [-0.01, 0.02, 12.87], [-0.02, 1.74, 14.13], [-2.98, 5.07, 14.69], [1.45, 0.88, 15.09], [-1.48, 4.26, 6.76], [4.44, 2.55, 7.53], [-0.0, 3.41, 8.06], [4.43, 2.56, 9.27], [-0.0, 3.41, 9.88], [-1.48, 4.27, 10.47], [-0.01, 3.43, 11.68], [-1.49, 4.28, 12.31], [4.42, 2.56, 12.84], [-1.5, 4.26, 14.06], [4.41, 2.58, 14.65], [1.43, 2.26, 16.32], [2.96, 1.7, 6.76], [0.0, 5.11, 7.53], [4.43, 0.84, 8.06], [-0.0, 5.12, 9.27], [4.43, 0.85, 9.88], [2.95, 1.7, 10.47], [4.43, 0.86, 11.69], [2.95, 1.72, 12.28], [2.94, 0.02, 12.87], [2.93, 1.74, 14.13], [-0.02, 5.07, 14.69], [4.41, 0.88, 15.09], [1.48, 4.26, 6.76], [1.48, 2.55, 7.53], [2.96, 3.41, 8.06], [1.48, 2.56, 9.27], [2.95, 3.41, 9.88], [1.48, 4.27, 10.47], [2.95, 3.43, 11.68], [1.46, 4.28, 12.31], [1.47, 2.56, 12.84], [1.45, 4.26, 14.06], [1.45, 2.58, 14.65], [4.38, 2.26, 16.32], [2.91, 3.77, 27.73], [-1.52, 4.1, 26.51], [2.92, 0.16, 25.7], [-1.52, 2.6, 25.34], [2.92, 1.57, 24.22], [4.4, 0.49, 23.22], [2.92, 3.11, 22.97], [-1.52, 4.11, 21.89], [-0.04, 5.16, 20.9], [4.39, 2.54, 20.58], [2.92, 1.55, 19.5], [4.4, 0.51, 18.67], [2.92, 3.05, 18.19], [-1.52, 3.97, 17.0], [-0.04, 5.21, 16.64], [-0.04, 3.77, 27.73], [1.43, 4.1, 26.51], [-0.04, 0.16, 25.7], [1.44, 2.6, 25.34], [-0.04, 1.57, 24.22], [1.44, 0.49, 23.22], [-0.04, 3.11, 22.97], [1.44, 4.11, 21.89], [-3.0, 5.16, 20.91], [1.44, 2.54, 20.58], [-0.04, 1.55, 19.51], [1.44, 0.51, 18.67], [-0.04, 3.06, 18.19], [1.44, 3.96, 17.0], [2.92, 5.21, 16.64]], "largest_force_eV_per_A": 0.039}, "notes_on_the_results": {"warnings": ["The joined cell has rearranged, moving an atom of H in VH₂ by 2.1 Å, and another search could end elsewhere.", "The crystals have begun to react or mix, and the values include that. These atoms have lost at least half of their shortest bonds to their own crystal, and are bonded to the other: 2 H of VH₂ (from V to Ta)."]}, "run_times": ["structure search with the learned potential PET-MAD and D3 (78 atoms): 147 s on 16 vCPUs (AMD EPYC).", "r²SCAN+rVV10 relaxation of a slab in our DFT code, 3 runs (30 to 78 atoms): 54 to 321 s each on 16 vCPUs (AMD EPYC).", "r²SCAN+rVV10 single point of a slab in our DFT code, 3 runs (30 to 78 atoms): 23 to 87 s each on 16 vCPUs (AMD EPYC)."]}